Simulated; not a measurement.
{"formula": "Ti4GeSi7", "space_group": "I2_12_12_1", "property": "electron–phonon coupling and superconductivity", "method": {"name": "Harmonic phonons and their coupling to the electrons by linear response in r²SCAN, without spin–orbit coupling, and then the isotropic Eliashberg equations, with an assumed μ* of 0.13, the conventional value (arXiv:cond-mat/9604124), which we take at the phonons' root mean square energy", "program": "dft", "known_error": "In our tests on 39 superconductors it gave 0.3 to 5.5 times the measured transition temperature, and typically 1.3 times, on 20 its λ was typically 1.5 times the value inferred from experiment, and a few metals that hardly superconduct, or don't, got transitions of up to 12 K."}, "notes": ["The mesh of phonons stands for a supercell 12 Å wide. The electrons' smearing of 0.4 eV, with which the phonons were calculated, can hide a weak charge-density wave. For the sums over the Fermi surface, the phonons and their coupling were interpolated onto a much denser mesh.", "A transition temperature of zero means that none was found down to 0.1 K."], "values": {"electron_phonon_coupling_lambda": 0.3, "lambda_by_the_element_that_moves": {"Ti": 0.1, "Ge": 0.03, "Si": 0.18}, "three_lowest_branches_share_of_lambda_percent": 7, "most_strongly_coupled_share_of_the_zone_that_gives_half_of_lambda_percent": 46, "superconducting_temperature_K": 0.0, "superconducting_temperature_at_other_mu_star_K": {"0.10": 0.17, "0.16": 0}, "superconducting_temperature_anisotropic_K": 0.0, "sommerfeld_coefficient_with_phonon_enhancement_mJ_per_K2_per_mol_of_formula_units": 14, "states_of_both_spins_at_fermi_level_per_eV_per_atom": 0.37, "plasma_energy_eV": 4.8, "root_mean_square_fermi_speed_1e6_m_per_s": 0.59, "coupling_weighted_logarithmic_mean_phonon_energy_meV": 29, "coupling_weighted_root_mean_square_phonon_energy_meV": 33, "lambda_times_mean_square_phonon_energy_meV2": 330, "phonon_energy_below_which_half_of_lambda_lies_meV": 30, "highest_phonon_energy_meV": 53}, "structure": {"cell": {"a": 8.28, "b": 8.553, "c": 9.618}, "sites": [["Ti", "4a", 0.2494, 0, 0.25], ["Ti", "4b", 0.25, 0.5006, 0], ["Ti", "4c", 0, 0.25, 0.3747], ["Ti", "4c", 0, 0.25, 0.8766], ["Ge", "4a", 0.5862, 0, 0.25], ["Si", "4a", 0.9164, 0, 0.25], ["Si", "8d", 0.0894, 0.0015, 0.0031], ["Si", "8d", 0.1624, 0.2509, 0.1257], ["Si", "8d", 0.1633, 0.2461, 0.6218]], "relaxed_in": "r²SCAN", "starting_structure": "an ordered model of a disordered alloy, made by putting other elements into a structure from the Materials Project or the Crystallography Open Database and relaxing it with the learned potential PET-OMat"}, "ground_state": {"method": "r²SCAN", "program": "dft", "energy_above_hull_meV_per_atom": 45, "magnetic_order": "none"}, "notes_on_the_results": {"notes": ["With an eighth of the points on the mesh for the Fermi surface, λ comes out 6% lower. That is usually mostly the coarser mesh's own error, and no error bar. The full mesh's density of states is within 3% of the converged one. The phonons' own mesh wasn't refined. At q = (0, 0.5, 0.5), q = (0.5, 0, 0.5) and q = (0.5, 0.5, 0) in the reciprocal axes of the cell that is given, where a distortion would double the primitive cell, the phonons are merely interpolated, so an instability there could be missed."]}, "run_times": {"this_property": ["r²SCAN single point (24 atoms, 3×3×3 k-mesh): 14 s on 4 vCPUs (AMD EPYC).", "r²SCAN single point (24 atoms, 288 k-points): 25 s on 16 vCPUs (AMD EPYC).", "r²SCAN relaxation (24 atoms, 5×5×5 k-mesh, 4 steps): 19 s on 16 vCPUs (AMD EPYC).", "r²SCAN DFPT electron–phonon coupling with its ground state, Boltzmann resistivity and Eliashberg equations (24 atoms, 108 k-points, 4-point q-mesh, 2,048-point fine k- and q-mesh): 11 h on 60 vCPUs (Intel Xeon).", "Together these used 645 vCPU-hours."]}}